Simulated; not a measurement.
{"formula": "Ca5Bi3O", "space_group": "I4/mcm", "property": "relaxed structure and formation energy", "method": {"name": "r²SCAN+rVV10", "program": "our DFT code", "known_error": "On compounds with a large volume per atom in our tests, it missed measured formation enthalpies by 0.06 eV per atom and volumes by 1.7% on average. Its competing phases and elements may have used one too. Put on one zero, their energies agreed within 0.13 meV per atom in nine of ten, but about one magnetic run in fifty ended in another state."}, "notes": ["A learned potential took the relaxation's first steps, and DFT finished it. No distortion of lower symmetry was looked for, except any that an order of spins or orbitals brings, so the crystal may be unstable against one.", "The hull is built from a list of measured and predicted phases of these elements, in the same method. Most of those were relaxed by a learned potential and then loosely by DFT, which in a few left the potential's cell as it was.", "Without spin–orbit coupling, which lowers free atoms of Tl, Pb, Bi and Po, the cohesive energy is too high.", "The states at the Fermi level are averaged over about 0.1 eV.", "A label such as Ca1 counts that element's sites, in the structure's order.", "The formation energy is relative to fcc Ca, rhombohedral Bi and O₂ molecules.", "Our list of phases has no other structure of this formula, so none was compared.", "This is the lowest state found from seven collinear starts."], "structure": {"cell": {"a": 8.345, "c": 14.527}, "sites": [["Ca", "4c", 0, 0, 0], ["Ca", "16l", 0.1451, 0.6451, 0.154], ["Bi", "4a", 0, 0, 0.25], ["Bi", "8h", 0.3509, 0.8509, 0], ["O", "4b", 0, 0.5, 0.25]], "relaxed_in": "r²SCAN+rVV10", "before_relaxation": {"source": "a calculated one from the Alexandria database", "space_group": "I4/mcm", "cell": {"a": 8.448, "c": 14.704}, "sites": [["Ca", "4c", 0, 0, 0], ["Ca", "16l", 0.1445, 0.6445, 0.1543], ["Bi", "4a", 0, 0, 0.25], ["Bi", "8h", 0.3509, 0.8509, 0], ["O", "4b", 0, 0.5, 0.25]]}}, "values": {"formation_energy_eV_per_atom": -1.555, "energy_above_hull_meV_per_atom": 19, "cohesive_energy_eV_per_atom": 3.95, "band_gap_eV": 0.0, "states_at_fermi_level_per_eV_per_atom": 0.31, "unenhanced_sommerfeld_coefficient_mJ_per_K2_per_mol_of_atoms": 0.73, "density_g_per_cm3": 5.54, "volume_Å3_per_atom": 28.1, "magnetic_order": "none", "formation_energy_with_spin_orbit_eV_per_atom": -1.545, "band_gap_with_spin_orbit_eV": 0.0, "states_at_fermi_level_with_spin_orbit_per_eV_per_atom": 0.3, "dimensions_of_bonding": 3, "is_polar": false, "nearest_neighbours_Å": {"Ca–O": 2.21, "Ca–Bi": 3.18}, "neighbours": {"Ca1": "6 Bi (4 at 3.18 and 2 at 3.63 Å) and 8 Ca at 3.90 Å", "Ca2": "1 O at 2.21 Å, 5 Bi (1 at 3.30, 2 at 3.32 and 2 at 3.49 Å) and 6 Ca at 3.42 to 3.90 Å", "Bi1": "10 Ca (8 at 3.49 and 2 at 3.63 Å)", "Bi2": "8 Ca (2 at 3.18, 2 at 3.30 and 4 at 3.32 Å) and 1 Bi at 3.52 Å", "O": "4 Ca at 2.21 Å [OCa₄ tetrahedron, angles 102 to 113°]"}, "lowest_mixture_of_other_formulas": [{"formula": "Ca4Bi2O", "space_group": "I4/mmm", "share_of_atoms": 0.778, "formation_energy_eV_per_atom": -1.757, "structure_is_from": "the Materials Project"}, {"formula": "Ca11Bi10", "space_group": "I4/mmm", "share_of_atoms": 0.194, "formation_energy_eV_per_atom": -0.98, "structure_is_from": "the Materials Project"}, {"formula": "CaBi2", "space_group": "Cmcm", "share_of_atoms": 0.028, "formation_energy_eV_per_atom": -0.641, "structure_is_from": "the Materials Project"}], "energy_above_that_mixture_meV_per_atom": 19}, "notes_on_the_results": {"notes": ["The values with spin–orbit coupling rest on a further run, with no atom moved. All the others leave it out. In our tests on six compounds, our DFT code and VASP differed by 0.01 eV per atom on average in the coupling's effect on the formation energy. The coupling's change in the states at the Fermi level is only rough, above all near a band's edge, since its tetrahedra aren't corrected for the bands' curvature.", "The relaxed crystal is itself among the listed phases, one from Alexandria."]}, "run_times": {"relaxation_and_ground_state": ["The learned potential PET-MAD, first guess at the structure, which DFT may not use (18 atoms): 10 s on 4 vCPUs (Intel Xeon).", "Our DFT code, r²SCAN+rVV10 single point, 10 runs: from 17 s (18 atoms, 108 k-points, light settings) to 9.6 min (36 atoms, 54 k-points, spin-polarised, light settings) on 4 vCPUs, summing to 14 min.", "Our DFT code, r²SCAN+rVV10 single point (36 atoms, 36 k-points, spin-polarised, light settings): 3 s on one H100 GPU.", "Our DFT code, r²SCAN+rVV10 single point, 3 runs (spin-polarised): from 27 s (18 atoms, 200 k-points) to 65 s (36 atoms, 54 k-points, light settings) on 16 vCPUs (Intel Xeon), summing to 2.4 min.", "Our DFT code, r²SCAN+rVV10 relaxation (18 atoms, 75 k-points, 5 steps): 17 s on 16 vCPUs (AMD EPYC).", "Our DFT code, r²SCAN+rVV10 single point with band energies (18 atoms, 5×5×5 k-mesh, bands at 61 k-points): 13 s on 16 vCPUs (AMD EPYC).", "Our DFT code, r²SCAN+rVV10 single point with density of states (18 atoms, 75 k-points, 600-point k-mesh for the density of states): 63 s on 16 vCPUs (Intel Xeon).", "Our DFT code, r²SCAN+rVV10+SOC single point with density of states (18 atoms, 75 k-points, 600-point k-mesh for the density of states): 1.8 min on 16 vCPUs (Intel Xeon).", "Together these used 2.5 vCPU-hours and 3 s of an H100."]}}